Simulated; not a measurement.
{"formula": "Mg2Mn3O8", "space_group": "P6_3mc", "property": "relaxed structure and formation energy", "method": {"name": "r²SCAN+U (U = 1.7 eV on Mn)", "program": "dft", "known_error": "On oxides and halides with a U in our tests, it missed measured formation enthalpies by 0.03 eV per atom and volumes by 1% on average. Its competing phases and elements may have used any of our builds. Put on one zero, their energies agreed within 0.13 meV per atom in nine of ten, but about one magnetic run in fifty ended in another state."}, "notes": ["A learned potential took the relaxation's first steps, and DFT finished it. No distortion of lower symmetry was looked for, except any that an order of spins or orbitals brings, so the crystal may be unstable against one.", "The hull is built from a list of measured and predicted phases of these elements, in the same method. Most of those were relaxed by a learned potential and then loosely by DFT, which in a few left the potential's cell as it was.", "The energies of the metals with a U, and of O₂, F₂ and Cl₂, each have a shift that is fitted to measured formation enthalpies.", "A label such as Mg1 counts that element's sites, in the structure's order.", "The formation energy is relative to hcp Mg, Mn's fitted energy and O₂'s fitted energy.", "The relaxed crystal is itself among the listed phases, one from the Materials Project.", "In our tests on oxides, the gap in r²SCAN with a U missed measured ones by 0.5 eV on average, and was about as often too wide as too narrow.", "r²SCAN+U can choose the wrong magnetic order, or give one to a crystal that really has none."], "structure": {"cell": {"a": 5.751, "c": 9.254}, "sites": [["Mg", "2b", "1/3", "2/3", 0], ["Mg", "2b", "1/3", "2/3", 0.3952], ["Mn", "6c", 0.1638, 0.8362, 0.675], ["O", "2a", 0, 0, 0.0694], ["O", "2b", "1/3", "2/3", 0.7836], ["O", "6c", 0.159, 0.841, 0.277], ["O", "6c", 0.4816, 0.5184, 0.5573]], "relaxed_in": "r²SCAN+U (U = 1.7 eV on Mn)", "before_relaxation": {"source": "a calculated one from the Materials Project", "space_group": "P6_3mc", "cell": {"a": 5.738, "c": 9.25}, "sites": [["Mg", "2b", "1/3", "2/3", 0], ["Mg", "2b", "1/3", "2/3", 0.3959], ["Mn", "6c", 0.1638, 0.8362, 0.6751], ["O", "2a", 0, 0, 0.069], ["O", "2b", "1/3", "2/3", 0.7837], ["O", "6c", 0.1591, 0.8409, 0.277], ["O", "6c", 0.4815, 0.5185, 0.5575]]}}, "values": {"formation_energy_eV_per_atom": -2.249, "energy_above_hull_meV_per_atom": 21, "band_gap_eV": 1.81, "gap_is_direct": false, "least_direct_gap_eV": 1.96, "density_g_per_cm3": 4.28, "volume_Å3_per_atom": 10.19, "magnetic_order": "ferromagnetic", "kind_of_order_is_decided_in_this_method": true, "net_moment_μB_per_formula_unit": 9.0, "dimensions_of_bonding": 3, "is_polar": true, "nearest_neighbours_Å": {"Mn–O": 1.86, "Mg–O": 1.92}, "neighbours": {"Mg1": "4 O (3 at 1.92 and 1 at 2.00 Å) [MgO₄ tetrahedron, angles 106 to 113°]", "Mg2": "6 O (3 at 2.05 and 3 at 2.10 Å) [MgO₆ octahedron, angles 75 to 95°]", "Mn": "6 O at 1.86 to 1.96 Å [MnO₆ octahedron, angles 82 to 98°]", "O1": "3 Mn at 1.90 Å", "O2": "3 Mn at 1.96 Å and 1 Mg at 2.00 Å", "O3": "2 Mn at 1.86 Å (99° apart) and 1 Mg at 2.05 Å", "O4": "2 Mg at 1.92 and 2.10 Å and 2 Mn at 1.93 Å"}, "shortest_distances_of_other_pairs_Å": {"Mn–Mn": 2.83, "Mg–Mn": 3.09, "Mg–Mg": 3.46}, "lowest_mixture_of_other_formulas": [{"formula": "MgMnO3", "space_group": "R-3", "share_of_atoms": 0.769, "formation_energy_eV_per_atom": -2.39, "structure_is_from": "the Materials Project"}, {"formula": "MnO2", "space_group": "P4_2/mnm", "share_of_atoms": 0.231, "formation_energy_eV_per_atom": -1.836, "structure_is_from": "the Materials Project"}], "energy_above_that_mixture_meV_per_atom": 13}, "notes_on_the_results": {"notes": ["Through its 4 O, Mg1 shares corners with 3 Mg (Mg–O–Mg 119°) and 9 Mn. Through its 6 O, Mg2 shares edges with 3 Mn, and corners with 3 Mg (Mg–O–Mg 119°) and 6 Mn. Through its 6 O, Mn shares edges with 1 Mg and 4 Mn, and corners with 5 Mg.", "The crystal lies 21 meV per atom above another structure of this formula, one built by analogy with a form of Ca₂Pt₃O₈, in space group R-3m. That structure has a formation energy of −2.270 eV per atom and 10.2 Å³ per atom, and is listed with 13 atoms in its primitive cell. On its own mesh of k-points, that structure's gap is 2.3 eV in r²SCAN+U (a full calculation may find another magnetic order, and a gap that differs by about 1 eV).", "Occupations of the d shells' natural orbitals, out of 1 for each spin, with U = 1.7 eV on Mn: Mn, majority 0.99 × 3, 0.51, 0.47 and minority 0.33, 0.31, 0.16, 0.10 × 2.", "The band gap is indirect, from Γ to M. Both edges of the gap belong to the majority spin. The least direct gap within one spin lies at M."]}, "run_times": {"relaxation_and_ground_state": ["The learned potential PET-OMat, first guess at the structure, which DFT may not use (26 atoms): 10 s on 4 vCPUs (Intel Xeon).", "r²SCAN+U single point, 14 runs: from 11 s (26 atoms, 48 k-points, light settings) to 79 s (52 atoms, 24 k-points, spin-polarised, light settings) on 4 vCPUs, summing to 9.4 min.", "r²SCAN+U single point, 3 runs (spin-polarised): from 10 s (52 atoms, 24 k-points, light settings) to 18 s (26 atoms, 196 k-points) on 16 vCPUs (AMD EPYC), summing to 44 s.", "r²SCAN+U single point (52 atoms, 98 k-points, spin-polarised): 4 s on one H100 GPU.", "r²SCAN+U relaxation (26 atoms, 48 k-points, spin-polarised, 6 steps): 43 s on 4 vCPUs (Intel Xeon 6975P-C).", "r²SCAN+U single point with band energies, 2 runs (26 atoms, 196 k-points, spin-polarised): 4 s (bands at 19 k-points) and 4 s (bands at 49 k-points) on one H100 GPU.", "Together these used 53 vCPU-minutes and 12 s of an H100."]}}